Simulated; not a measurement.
{"formula": "Ni3Ru2Pt4", "space_group": "C2/m", "property": "Bader charges", "method": {"name": "r²SCAN, with Bader's analysis of the density", "program": "our DFT code", "known_error": "In our tests on over 100 crystals, our DFT code's and VASP's mean charges of an element differed by 0.01 e in the median, and by about 0.3 e at most, in perchlorates, where our DFT code's match a calculation with all the electrons."}, "notes": ["Sites are numbered by element in the order of the structure's list, and are given only where an element's atoms differ by 0.05 e or more.", "A Bader charge is not an oxidation state: in a salt it's usually smaller, and in an alloy it also counts how the atoms share the space.", "Our own script averages the atoms' charges, and gives any maximum of the density on a bond between two like atoms of a non-metal or metalloid to those atoms.", "Electrons between the atoms, as in an electride, count as an atom's unless the density has a maximum there.", "The values leave out spin–orbit coupling.", "The remaining notes are on the crystal's structure and ground state.", "The magnetic orders were compared without spin–orbit coupling, which is strong on Ru, and can change which is lowest.", "r²SCAN can give a metal moments that are too large, or that the real one lacks, and can choose the wrong order."], "caution": "The crystal's structure or ground state is in some doubt; see the notes after the results.", "values": {"mean_charges_e": {"Ni": 0.31, "Ru": 0.33, "Pt": -0.39}, "charges_of_unlike_sites_e": {"Ni1": 0.36, "Ni2": 0.28, "Pt1": -0.43, "Pt2": -0.36}, "mean_basin_volumes_Å3": {"Ni": 10.1, "Ru": 13.5, "Pt": 16.0}}, "structure": {"cell": {"a": 8.478, "b": 3.795, "c": 7.986, "beta": 109.15}, "sites": [["Ni", "2a", 0, 0, 0], ["Ni", "4i", 0.3322, 0, 0.4476], ["Ru", "4i", 0.3277, 0, 0.7673], ["Pt", "4i", 0.0076, 0, 0.3352], ["Pt", "4i", 0.3342, 0, 0.1112]], "relaxed_in": "r²SCAN", "starting_structure": "a calculated one from the Alexandria database"}, "ground_state": {"method": "r²SCAN", "program": "our DFT code", "energy_above_hull_meV_per_atom": 102, "magnetic_order": "ferromagnetic", "kind_of_order_is_decided_in_this_method": false}, "notes_on_the_results": {"notes": ["The remaining notes are on the crystal's structure and ground state.", "The magnetic order is undecided, since the lowest states are too close to rank with confidence."]}, "run_times": {"this_property": ["Our DFT code, r²SCAN single point with Bader charges (9 atoms, 784 k-points, spin-polarised): 2.9 min on 16 vCPUs (Intel Xeon)."]}}